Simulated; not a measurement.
{"formula": "La3Mg3Pt2In", "space_group": "P-62m", "property": "Bader charges", "method": {"name": "r²SCAN, with Bader's analysis of the density", "program": "our DFT code", "known_error": "In our tests on over 100 crystals, our DFT code's and VASP's mean charges of an element differed by 0.01 e in the median, and by about 0.3 e at most, in perchlorates, where our DFT code's match a calculation with all the electrons."}, "notes": ["A Bader charge is not an oxidation state: in a salt it's usually smaller, and in an alloy it also counts how the atoms share the space.", "Our own script averages the atoms' charges, and gives any maximum of the density on a bond between two like atoms of a non-metal or metalloid to those atoms.", "Electrons between the atoms, as in an electride, count as an atom's unless the density has a maximum there.", "The values leave out spin–orbit coupling."], "values": {"mean_charges_e": {"La": 1.34, "Mg": 1.33, "Pt": -2.55, "In": -2.91}, "mean_basin_volumes_Å3": {"La": 24.1, "Mg": 8.7, "Pt": 38.4, "In": 48.0}}, "structure": {"cell": {"a": 7.628, "c": 4.428}, "sites": [["La", "3f", 0.4315, 0, 0], ["Mg", "3g", 0.7515, 0, 0.5], ["Pt", "2d", "1/3", "2/3", 0.5], ["In", "1a", 0, 0, 0]], "relaxed_in": "r²SCAN", "starting_structure": "a calculated one from the Open Quantum Materials Database"}, "ground_state": {"method": "r²SCAN", "program": "our DFT code", "energy_above_hull_meV_per_atom": 52, "magnetic_order": "none"}, "run_times": {"this_property": ["Our DFT code, r²SCAN single point with Bader charges (9 atoms, 539 k-points): 75 s on 4 vCPUs (Intel Xeon)."]}}